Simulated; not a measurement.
{"formula": "LaYCo2", "space_group": "Pmc2_1", "property": "plasma frequency and Fermi velocity", "method": {"name": "r²SCAN", "program": "The DFT code and BoltzTraP2 26.3.1", "known_error": "In our tests on 28 metals, its plasma frequencies missed the measured ones by 13% in the median and were mostly too high, most of all in the magnets Fe and FeSn, at 1.7 and 2.6 times the measured."}, "notes": ["BoltzTraP2 interpolated the bands from 801 irreducible k-points. The sums over the Fermi surface are at 300 K, without spin–orbit coupling. The plasma frequency is Drude's, unscreened. All electrons are taken to have one mean free path λ, which isn't calculated. Correlations that make electrons heavier are left out.", "These are the figures of the magnetic order that is given, and can change much with that order.", "The remaining notes are on the crystal's structure and ground state.", "r²SCAN puts the magnetic metals Cr, Fe and Co too low in energy beside many of their compounds, so one that has been made can seem unstable, most of all where that element is among its competing phases.", "r²SCAN can give a metal moments that are too large, or that the real one lacks, and can choose the wrong order."], "structure": {"cell": {"a": 3.951, "b": 6.046, "c": 7.731}, "sites": [["La", "2a", 0, 0.1119, 0], ["Y", "2b", 0.5, 0.3868, 0.3657], ["Co", "2a", 0, 0.3583, 0.6575], ["Co", "2b", 0.5, 0.1922, 0.7027]], "relaxed_in": "r²SCAN", "starting_structure": "a calculated one from the Alexandria database"}, "values": {"plasma_frequency_eV": 1.36, "rms_fermi_velocity_1e5_m_per_s": 1.96, "resistivity_times_mean_free_path_1e-16_ohm_m2": 58.3, "lowest_plasma_frequency_eV": 1.23, "highest_plasma_frequency_eV": 1.58, "resistivity_times_mean_free_path_along_best_axis_1e-16_ohm_m2": 45.2, "resistivity_times_mean_free_path_along_worst_axis_1e-16_ohm_m2": 69.6}, "ground_state": {"method": "r²SCAN", "program": "dft", "energy_above_hull_meV_per_atom": 96, "magnetic_order": "antiferromagnetic"}, "notes_on_the_results": {"notes": ["The plasma frequency is 1.58 eV along c, 1.25 along b and 1.23 along a, with a root mean square of 1.36. On their own k-mesh, these sums have 0.43 states per eV and atom at the Fermi level.", "The resistivity times λ is 45.2 × 10⁻¹⁶ Ω m² along c, 66.7 along a and 69.6 along b, with a harmonic mean of 58.3."]}, "run_times": {"this_property": ["r²SCAN single point with band energies, 6 runs (8 atoms, 480 k-points, spin-polarised): from 39 s (bands at 116 k-points) to 2.9 min (bands at 320 k-points) on 16 vCPUs, summing to 10 min.", "BoltzTraP2, band interpolation and Boltzmann transport, 3 runs (8 atoms): from 5 s (10 bands, 116 irreducible k-points) to 11 s (12 bands, 801 irreducible k-points) on 4 vCPUs (Intel Xeon), summing to 22 s.", "Together these used 2.8 vCPU-hours."]}}